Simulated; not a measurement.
{"formula": "RbCO2N5", "space_group": "Cc", "property": "piezoelectric response", "method": {"name": "r²SCAN, from the Berry phases and stresses of strained cells, the Born charges and the vibrations at Γ, at 0 K", "program": "dft", "known_error": "In our tests of r²SCAN on three crystals like wurtzite, d₃₃ was 2 to 20% from the measured one, and a soft crystal's coefficients, or those whose electrons' and atoms' parts largely cancel, can be much further off."}, "notes": ["The coefficients are the independent ones of one domain, in Voigt's notation, with x along a and y in the plane of a and b. e is for a held strain, and d for a free crystal. Both change sign in the inverted crystal.", "The remaining notes are on the crystal's structure and ground state.", "The gap in r²SCAN is typically 20 to 30% too narrow, by our tests."], "caution": "Some of these results are doubtful; see the notes after them.", "structure": {"cell": {"a": 12.038, "b": 5.159, "c": 8.805, "beta": 93.95}, "sites": [["Rb", "4a", 0, 0.0562, 0], ["C", "4a", 0.2489, 0.263, 0.7807], ["O", "4a", 0.2253, 0.0967, 0.4252], ["O", "4a", 0.3926, 0.0491, 0.9061], ["N", "4a", 0.1396, 0.4981, 0.1514], ["N", "4a", 0.1413, 0.2935, 0.7396], ["N", "4a", 0.2429, 0.4096, 0.1416], ["N", "4a", 0.2911, 0.0585, 0.8769], ["N", "4a", 0.314, 0.4417, 0.7235]], "relaxed_in": "r²SCAN", "starting_structure": "a measured one from the Crystallography Open Database"}, "values": {"largest_longitudinal_e_C_per_m2": 0.07, "largest_longitudinal_d_pC_per_N": null, "largest_shear_d_pC_per_N": null, "size_of_hydrostatic_d_pC_per_N": 0.8, "largest_longitudinal_g_mV_m_per_N": null, "largest_thickness_coupling_k2_percent": 0.4, "largest_shear_thickness_coupling_k2_percent": null, "largest_clamped_film_e31f_C_per_m2": 0.08, "largest_harvesting_figure_GPa": 0.19, "e_C_per_m2": {"e11": -0.02, "e12": 0.0, "e13": -0.01, "e15": 0.02, "e24": -0.04, "e26": -0.07, "e31": -0.04, "e32": -0.01, "e33": 0.02, "e35": 0.0}, "d_pC_per_N": null, "elastic_constants_GPa": {"C11": 29.6, "C12": 12.8, "C13": 10.5, "C22": 21.2, "C23": 11.7, "C33": 19.4, "C44": 13.6, "C55": 9.7, "C66": 6.9, "C15": 1.3, "C25": 4.2, "C35": 0.1, "C46": 3.8}}, "ground_state": {"method": "r²SCAN", "program": "dft", "energy_above_hull_meV_per_atom": 626, "magnetic_order": "none"}, "notes_on_the_results": {"notes": ["The longitudinal e is largest in size along (x, y, z) = (0.56, 0.79, 0.25), at −0.07 C/m². Of that, +0.06 comes from the electrons with the atoms held, and −0.13 from the atoms' shifts.", "A plate's most nearly longitudinal thickness vibration has a coupling k² of up to 0.4%, with the plate's normal along (x, y, z) = (0.47, 0.88, 0.03). Along it, the static permittivity with the cell held is 4.1, and the stiffness against stretching is 24 GPa. A shear thickness vibration's k² is too unsure to count as a result, since a small error in the forces would change it by more than a quarter.", "In a film that its substrate holds in the plane, the transverse coefficient e₃₁,f, which is the charge on its faces for a stretch in the plane, is up to 0.08 C/m² in size, with the film's normal along (x, y, z) = (0.53, 0.79, 0.30). With that normal, e₃₁,f is +0.08 C/m² for a stretch along (x, y, z) = (0.66, −0.61, 0.44), against +0.01 for one across that. Of the +0.08, −0.15 comes from the electrons with the atoms held, and +0.23 from the atoms' shifts. The harvesting figure e₃₁,f²/ε is up to 0.19 GPa, with the normal along (x, y, z) = (0.53, 0.80, 0.28), where the film's relative permittivity is 4.3.", "The strain coefficients d are too unsure to count one by one, since together they would change by more than a quarter with C₁₁, C₂₂, … C₆₆ each 1 GPa stiffer and the vibrations stiffer by their likely error. Most of that change comes from the vibrations, the lowest of which is at 37 cm⁻¹. So stiffened, the largest longitudinal d would be 2.7 pC/N, a plate's largest voltage coefficient g would be 73.4 mV m/N and the largest shear coefficient would be 6.3 pC/N. The hydrostatic coefficient, which is the polarisation that an equal pressure on all sides gives, is less sensitive, and is 0.8 pC/N in size.", "No total e here reaches 0.1 C/m², and two programs' values can differ by 0.02 C/m², so e and the figures that follow from it are rough.", "Those oversensitive figures came out as follows: the shear k² 1.3%, the largest longitudinal d 4.2 pC/N, a plate's largest g 111.0 mV m/N and the largest shear coefficient 10.2 pC/N."]}, "run_times": {"this_property": ["r²SCAN DFPT Γ-point phonons, permittivity and Born charges with their ground state (18 atoms, 30 k-points, further k-points of its own for the field's response): 22 s on 16 vCPUs (AMD EPYC).", "r²SCAN single point with Berry-phase polarisation, 5 runs (18 atoms, 75 k-points): 22 to 26 s each on 4 vCPUs (AMD EPYC), summing to 1.9 min.", "r²SCAN single point with Berry-phase polarisation, 4 runs (18 atoms, 75 k-points): 9 to 12 s each on 16 vCPUs (AMD EPYC), summing to 40 s.", "Together these used 24 vCPU-minutes."]}}